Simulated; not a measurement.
{"series": "H (between the sites) paired with another guest in RuAl", "what_changes": "the other guest", "about": "These values are gathered from the members' own records, and the series may have further members that aren't given here. A pair of members is compared in the methods that have both. The methods disagree on it if two put it in opposite orders, each by more than any stated margin, and it's otherwise too close to tell if one is within that margin. Signs are counted likewise. A percentage is null where the mean size is within the margin. Agreement between methods doesn't show that they're right.", "quantities": [{"quantity": "the greatest binding energy among the forms calculated, positive where the two attract, in eV", "methods_and_checks": ["Plane-wave PAW DFT in VASP 6.6.1, at 0 K and with no zero-point energy, in one periodic supercell of the ideal crystal. The learned potential PET-MAD proposed starts, and r²SCAN relaxed them. PBEsol and RPBE are single points on those structures, scaled to each one's own volume, and might themselves prefer others. All three share r²SCAN's corrections for a denser k-mesh and for elastic images. Against five measured pairs of substitutional metals in Cu and Ag, r²SCAN's mean error is 0.03 eV (29%), and it missed our mark on their differences, so close members may be out of order. It binds six measured pairs with interstitial guests in Nb and Ta 8 to 80% too weakly, which met our mark for two interstitials, and missed it for an interstitial with a substitutional guest. Compounds haven't been checked. In three tests in Al and Cu, a larger cell moved r²SCAN's values by 0.001 to 0.08 eV (2 to 60%)."], "members": [{"member": "C (between the sites)", "note": "r²SCAN's are 3.72 Å apart.", "r²SCAN": 0.01, "PBEsol": 0.011, "RPBE": 0.01}, {"member": "O (between the sites)", "note": "r²SCAN's are 2.30 Å apart.", "r²SCAN": 0.024, "PBEsol": 0.015, "RPBE": 0.027}, {"member": "Ti (in place of Al)", "note": "r²SCAN's are 1.90 Å apart.", "r²SCAN": 0.149, "PBEsol": 0.145, "RPBE": 0.143}], "agreement": {"margin": 0.02, "all methods": {"on_each_member's_sign": {"agree": 1, "disagree": 0, "too_close_to_tell": 2}, "on_each_pair's_order": {"agree": 2, "disagree": 0, "too_close_to_tell": 1}}, "PBEsol against r²SCAN": {"on_each_member's_sign": {"agree": 1, "disagree": 0, "too_close_to_tell": 2}, "on_each_pair's_order": {"agree": 2, "disagree": 0, "too_close_to_tell": 1}, "mean_difference": -0.004, "mean_absolute_difference_as_percent_of_the_mean_size": 7.7, "mean_absolute_difference_in_changes_between_members_as_percent_of_their_mean_size": 7.2}, "RPBE against r²SCAN": {"on_each_member's_sign": {"agree": 2, "disagree": 0, "too_close_to_tell": 1}, "on_each_pair's_order": {"agree": 2, "disagree": 0, "too_close_to_tell": 1}, "mean_difference": -0.001, "mean_absolute_difference_as_percent_of_the_mean_size": 4.9, "mean_absolute_difference_in_changes_between_members_as_percent_of_their_mean_size": 6.5}}}, {"quantity": "the binding energy of the closest form calculated (r²SCAN's lowest of any within 0.15 Å of the least distance), positive where the two attract, in eV", "methods_and_checks": ["Plane-wave PAW DFT in VASP 6.6.1, at 0 K and with no zero-point energy, in one periodic supercell of the ideal crystal. The learned potential PET-MAD proposed starts, and r²SCAN relaxed them. PBEsol and RPBE are single points on those structures, scaled to each one's own volume, and might themselves prefer others. All three share r²SCAN's corrections for a denser k-mesh and for elastic images. Against five measured pairs of substitutional metals in Cu and Ag, r²SCAN's mean error is 0.03 eV (29%), and it missed our mark on their differences, so close members may be out of order. It binds six measured pairs with interstitial guests in Nb and Ta 8 to 80% too weakly, which met our mark for two interstitials, and missed it for an interstitial with a substitutional guest. Compounds haven't been checked. In three tests in Al and Cu, a larger cell moved r²SCAN's values by 0.001 to 0.08 eV (2 to 60%)."], "members": [{"member": "C (between the sites)", "note": "r²SCAN's are 1.99 Å apart.", "r²SCAN": -0.699, "PBEsol": -0.654, "RPBE": -0.649}, {"member": "O (between the sites)", "note": "r²SCAN's are 2.30 Å apart.", "r²SCAN": 0.024, "PBEsol": 0.015, "RPBE": 0.027}, {"member": "Ti (in place of Al)", "note": "r²SCAN's are 1.90 Å apart.", "r²SCAN": 0.149, "PBEsol": 0.145, "RPBE": 0.143}], "agreement": {"margin": 0.02, "all methods": {"on_each_member's_sign": {"agree": 2, "disagree": 0, "too_close_to_tell": 1}, "on_each_pair's_order": {"agree": 3, "disagree": 0}}, "PBEsol against r²SCAN": {"on_each_member's_sign": {"agree": 2, "disagree": 0, "too_close_to_tell": 1}, "on_each_pair's_order": {"agree": 3, "disagree": 0}, "mean_difference": 0.0107, "mean_absolute_difference_as_percent_of_the_mean_size": 6.7, "mean_absolute_difference_in_changes_between_members_as_percent_of_their_mean_size": 6.4}, "RPBE against r²SCAN": {"on_each_member's_sign": {"agree": 3, "disagree": 0}, "on_each_pair's_order": {"agree": 3, "disagree": 0}, "mean_difference": 0.0157, "mean_absolute_difference_as_percent_of_the_mean_size": 6.8, "mean_absolute_difference_in_changes_between_members_as_percent_of_their_mean_size": 6.6}}}]}